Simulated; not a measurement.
{"formula": "Mg2Sn3O8", "space_group": "C2/m", "property": "lattice thermal conductivity", "of": {"temperature_K": 600}, "method": {"name": "the phonons' Boltzmann equation with three-phonon, four-phonon and isotope scattering, and wave-like tunnelling between branches, on forces from r²SCAN", "program": "The DFT code, phono3py 4.13 and FourPhonon 1.3, with our own scripts for the force constants", "known_error": "In our test of r²SCAN near 300 K on 44 crystals that are bonded in three dimensions, it lay typically 13% above single crystals' measured values and 50% above polycrystals', and one in ten was off by a factor of 2."}, "notes": ["The crystal is taken as perfectly ordered, and any mixing of its elements on one kind of site, as in a solid solution, would usually lower the conductivity, and greatly if their masses differ widely.", "The conductivity is a mean over directions, for the perfect lattice as it is at 0 K, whether or not that survives to this temperature.", "The force constants were fitted to the forces in 108 randomly displaced supercells, with Born charges found by perturbation theory with r²SCAN.", "The strongest bonds set the cubic forces' share, which says little of a loosely held atom.", "The carriers' medians are weighted by the heat that each mode carries, and that of the free path needn't be the product of the other two. These medians follow whichever modes still carry the heat, so more scattering can raise them.", "Branches are counted from the lowest at each wavevector.", "The phonons' mesh has 630 wavevectors, and a listed mode's share of the heat is that of all its equivalent wavevectors together. The modes nearest Γ also stand for the longer waves that the mesh misses, so their shares, and those of the lowest frequencies, depend on the mesh.", "Tunnelling between branches is in the conductivity, and is left out of the shares of the heat and of the medians.", "An element's sites are numbered in the order in which the structure lists them.", "Wavevectors q are in the reciprocal axes of the conventional cell.", "The values leave out spin–orbit coupling.", "The remaining notes are on the crystal's structure and ground state.", "The gap in r²SCAN is typically 20 to 30% too narrow, by our tests."], "structure": {"cell": {"a": 10.017, "b": 6.127, "c": 5.353, "beta": 100.27}, "sites": [["Mg", "4i", 0.2951, 0, 0.9226], ["Sn", "2a", 0, 0, 0], ["Sn", "4h", 0, 0.2576, 0.5], ["O", "4i", 0.1046, 0, 0.364], ["O", "4i", 0.3946, 0, 0.6333], ["O", "8j", 0.124, 0.2271, 0.8625]], "relaxed_in": "r²SCAN", "starting_structure": "a calculated one from the Materials Project"}, "values": {"conductivity_W_per_m_K": 5.9, "conductivity_by_axis_W_per_m_K": {"a": 4.0, "b": 5.9, "c": 7.8}, "isotopically_pure_conductivity_W_per_m_K": 6.0, "conductivity_in_100_nm_grains_W_per_m_K": 4.1, "conductivity_by_axis_within_one_100_nm_grain_W_per_m_K": {"a": 2.4, "b": 4.5, "c": 5.3}, "frequency_below_which_heat_is_carried_in_100_nm_grains_cm-1": {"50%": 81, "90%": 244}, "percent_of_heat_by_the_lowest_three_branches_in_100_nm_grains": 68, "lattice_thermal_diffusivity_mm2_per_s": 1.9, "isochoric_heat_capacity_MJ_per_m3_K": 3.08, "heat_carriers": {"median_free_path_nm": 31, "median_speed_km_per_s": 3.5, "median_lifetime_ps": 7.8, "percent_of_heat_capacity_that_carries_half_the_heat": 0.57}, "frequency_below_which_heat_is_carried_cm-1": {"50%": 65, "90%": 179}, "percent_of_heat_by_frequency_cm-1": {"0 to 50": 32, "50 to 100": 41, "100 to 150": 12, "150 to 200": 6, "200 to 250": 2, "250 to 300": 1, "over 300": 5}, "percent_of_heat_by_branch": {"1": 20, "2": 33, "3": 25, "4": 2, "5": 3, "6": 6, "7 to 39": 10}, "modes_that_carry_the_most_heat": [{"branch": 3, "at": "q = (0, 0, 1/9)", "equivalent_wavevectors": 2, "frequency_cm-1": 49, "speed_km_per_s": 6.9, "lifetime_ps": 29, "percent_of_heat": 3.7}, {"branch": 1, "at": "q = (0, 0, 1/9)", "equivalent_wavevectors": 2, "frequency_cm-1": 23, "speed_km_per_s": 3.8, "lifetime_ps": 81, "percent_of_heat": 3.1}, {"branch": 2, "at": "q = (1/5, 0, 0)", "equivalent_wavevectors": 2, "frequency_cm-1": 18, "speed_km_per_s": 2.8, "lifetime_ps": 150, "percent_of_heat": 3.0}, {"branch": 3, "at": "q = (0, 1/7, 0)", "equivalent_wavevectors": 2, "frequency_cm-1": 57, "speed_km_per_s": 7.1, "lifetime_ps": 16, "percent_of_heat": 2.5}, {"branch": 3, "at": "q = (1/5, 0, 0)", "equivalent_wavevectors": 2, "frequency_cm-1": 39, "speed_km_per_s": 5.8, "lifetime_ps": 30, "percent_of_heat": 2.5}, {"branch": 2, "at": "q = (1/5, 0, −1/9)", "equivalent_wavevectors": 2, "frequency_cm-1": 28, "speed_km_per_s": 3.7, "lifetime_ps": 67, "percent_of_heat": 2.3}, {"branch": 1, "at": "q = (1/5, 1/7, 0)", "equivalent_wavevectors": 4, "frequency_cm-1": 33, "speed_km_per_s": 3.2, "lifetime_ps": 44, "percent_of_heat": 2.2}, {"branch": 3, "at": "q = (1/5, 0, −1/9)", "equivalent_wavevectors": 2, "frequency_cm-1": 54, "speed_km_per_s": 6.4, "lifetime_ps": 20, "percent_of_heat": 2.1}], "heat_capacity_weighted_anharmonic_linewidth_percent_of_frequency": 3.7, "cubic_forces_at_classical_thermal_displacements_percent_of_harmonic": 21, "four_phonon_percent_of_heat_carrying_phonons_scattering": 8, "tunnelling_percent_of_conductivity": 9}, "ground_state": {"method": "r²SCAN", "program": "dft", "energy_above_hull_meV_per_atom": 90, "magnetic_order": "none"}, "notes_on_the_results": {"notes": ["The conductivity would be 8% higher without four-phonon scattering, and unchanged in the relaxation-time approximation.", "Our own correction for the longest sound waves, which phono3py's mesh samples poorly, gives 14% of the conductivity.", "The grains' walls are taken to scatter every phonon. The conductivity in grains includes 0.55 W/(m K) of tunnelling, which was calculated again with the walls' scattering added to the modes' widths. The values by axis within one grain include tunnelling.", "Tunnelling isn't calculated again for the mean values without four-phonon scattering and with one isotope of each element, but is held at 0.55 W/(m K).", "By the fitted force constants, the lowest optical mode at Γ is 121 cm⁻¹, moving the atoms mostly along a, with 91% of its kinetic energy on Sn (91% on Sn2); and the lowest mode of the waves that double the cell, at the zone-boundary point q = (1, 0, 0), is 46 cm⁻¹, moving the atoms mostly along b, with 76% of its kinetic energy on Sn (52% on Sn2 and 24% on Sn1) and 22% on O. A mode can be low because its atoms are heavy, so these shares needn't show which atom is held most loosely.", "A separate calculation of its harmonic spectrum, by frozen waves, found no imaginary mode at its own wavevectors.", "The remaining notes are on the crystal's structure and ground state.", "Another structure of this formula, one from the Materials Project in space group P6_3mc, lies 24 meV per atom below the crystal."]}, "run_times": {"this_property": ["Drawing of randomly displaced supercells: 2 s on 4 vCPUs (AMD EPYC).", "r²SCAN single point, 60 runs: from 8 s (39 atoms, 4 k-points) to 28 s (52 atoms, 2×2×2 k-mesh) on 4 vCPUs (AMD EPYC), summing to 18 min.", "r²SCAN single point, 52 runs: from 6 s (65 atoms, 6 k-points) to 16 s (65 atoms, 12 k-points) on 16 vCPUs (AMD EPYC), summing to 9.4 min.", "r²SCAN DFPT permittivity and Born charges with their ground state (13 atoms, 60 k-points, further k-points of its own for the field's response): 15 s on 16 vCPUs (AMD EPYC).", "phono3py and FourPhonon, phonon Boltzmann transport with three-phonon scattering and randomly sampled four-phonon processes, after a fit of force constants to given forces (13 atoms, 630 three-phonon q-points): 6.5 min on 16 vCPUs (AMD EPYC).", "Together these used 5.5 vCPU-hours."]}}